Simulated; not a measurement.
{"material": "amorphous SiO₂/largely crystalline HfO₂ with an oxide layer of 75% Ta and 25% P", "family": "dipole layers between amorphous silica and largely crystalline hafnia", "design": {"dopant": "Ta", "codopant": "P", "share": 25}, "added_cations_1e14_per_cm2": {"P": 1.81, "Ta": 5.44}, "method": "Learned potentials made this structure. NEP89 quenched the two films, and PET-MAD relaxed them, and then, with every mass set to 25 u, melted the middle of the stack at 5000 K, held it at 3200 K for 4.5 ps, cooled it to 1400 K in 9 ps and then to 100 K, and relaxed it. r²SCAN at 500 eV (PAW, Γ point, dipole correction) then relaxed it for up to 12 steps, towards 0.12 eV/Å. Atoms tagged 0 stayed where the potentials put them, and those tagged 2 moved as one body. The undoped stacks' and crystalline oxides' values were calculated beforehand in the DFT code, with the same PAW files. A threshold shift is the vacuum step of a blank, which is the same stack with a layer of HfO₂, less this stack's. In trials with P alone, no chain of bonds joined the silica to the hafnia in 3 of 16 cells. The shift of such a cell is that of two separate faces with the oxide between them, and not of a bonded gate stack.", "check_against_measurements": "This method missed its check: for six elements, differences between mean shifts were 0.32 V off, where 0.25 was allowed and predicting no change gives 0.44. That supports a large change's direction, and not its size. The other quantities are unchecked.", "limits": "There is no silicon channel, gate metal or fixed charge, and the layer was put at the interface by hand. The potentials have no explicit long-range electrostatics. PET-MAD's energies favour large dipoles more than r²SCAN's do, so it probably exaggerates differences between layers. The slab's free faces can set its gap. The melt's height is fixed by an assumed volume for each oxide, which the added thickness mostly repeats.", "note": "This is one small glass. Its step scatters from glass to glass by 0.6 to 1.2 V, depending on the layer, so only the mean of many is a prediction. A state's shares are as the DFT code divides it among the atoms, and another division would give other shares.", "zero_of_the_shifts": "The blank only adds HfO₂ to HfO₂, which should shift nothing, yet its vacuum step lies 0.26 ± 0.05 V from that of the stack with no layer, for an unknown cause. So the zero of these shifts is unsure by about that much, and those from the blank were mostly more negative than the measured ones. This layer's mean shift is negative from the blank and positive from the stack with no layer, so the calculation doesn't show which way it moves a threshold.", "threshold_shift_of_all_cells_V": {"mean": -0.209, "standard_error": 0.077, "cells": 125, "mean_from_the_stack_with_no_layer": 0.042}, "r2SCAN": {"vacuum_step_hafnia_less_silica_eV": -0.579, "slab_gap_eV": 3.722, "highest_filled_state_shares": {"Si": 0.0, "O": 0.96, "Hf": 0.04, "P": 0.0, "Ta": 0.0}, "lowest_empty_state_shares": {"Si": 0.02, "O": 0.31, "Hf": 0.03, "P": 0.01, "Ta": 0.63}, "threshold_shift_V": -1.205, "largest_force_left_eV_per_angstrom": 0.119, "dopants": {"P": {"effective_coordination_number": 3.98, "oxygen_bond_angstrom": 1.532, "share_of_its_oxygens_on_Si": 0.12, "share_of_its_oxygens_on_Hf": 0.62}, "Ta": {"effective_coordination_number": 5.08, "oxygen_bond_angstrom": 1.939, "share_of_its_oxygens_on_Si": 0.27, "share_of_its_oxygens_on_Hf": 0.63}}, "Si_O_Si_bridges": 42, "oxygens_on_one_Si": 12, "O_O_bonds": 0}, "structure_from_the_learned_potentials": {"cell_angstrom": [10.5, 10.5, 30.0], "elements": "Si Si Si O O Si O Si O O O O O Si O Si O Si O O O Si O O Si O O O O O Si Si Si O Si Si O Si O O O O Si O Si O O O O O Si Si O O O Si Si O O O Si O O Si O O O O O O O O O O Hf O Hf Hf Hf O O Hf O O O O O O Hf Hf O Hf Hf O O Hf Hf O O Hf Hf Hf O O O Hf O Hf O Hf Hf O O O O O Hf O O Hf O O O O O O O O O O Hf O O O O O Hf O O Hf O O O Hf P Ta O O O O O O O O Ta O O O Ta O O Ta O O O O Ta O Ta O O P", "tags": "0111111110000101010111011111001000110011111001111100000000010000100101112111222211211221122121221212212121112212111211221111212112112221212222211111111111111111111111111111", "positions_angstrom": [[6.223, 4.49, 6.606], [5.734, 4.387, 9.55], [8.365, 4.134, 11.081], [1.105, 4.656, 9.641], [9.984, 0.472, 12.075], [1.81, 4.277, 11.08], [2.998, 5.366, 11.389], [0.543, 9.737, 12.221], [0.931, 9.318, 13.732], [4.187, 0.811, 5.956], [7.568, 8.087, 6.058], [6.368, 3.982, 8.134], [7.666, 4.291, 5.859], [7.85, 2.283, 14.606], [9.73, 7.758, 7.539], [4.044, 2.326, 11.217], [4.166, 2.169, 8.15], [4.972, 6.447, 14.764], [9.373, 4.705, 7.793], [8.819, 5.305, 12.137], [4.409, 2.343, 12.771], [4.771, 2.235, 14.327], [4.89, 8.663, 6.411], [4.828, 0.592, 14.59], [8.523, 1.244, 12.035], [4.546, 5.494, 9.284], [6.344, 9.456, 10.483], [5.118, 3.257, 10.479], [3.679, 10.112, 8.249], [10.27, 10.38, 7.266], [7.281, 10.355, 9.524], [9.988, 9.17, 8.28], [6.169, 7.696, 6.867], [6.127, 0.39, 8.431], [6.3, 7.894, 10.154], [3.734, 6.407, 10.39], [9.416, 6.224, 5.509], [9.2, 7.764, 6.004], [9.376, 3.527, 9.983], [0.755, 4.23, 12.298], [8.435, 1.762, 16.022], [0.156, 8.376, 11.313], [1.504, 8.631, 10.344], [8.571, 9.499, 8.957], [10.389, 3.931, 8.805], [3.984, 5.508, 15.561], [7.871, 0.91, 10.586], [1.014, 1.867, 16.318], [2.564, 7.463, 10.018], [8.228, 2.846, 12.023], [9.216, 4.729, 6.163], [3.746, 9.859, 6.629], [6.428, 7.874, 8.49], [5.076, 3.48, 6.001], [2.205, 9.547, 6.089], [0.645, 10.102, 5.933], [0.906, 2.618, 6.264], [0.977, 9.071, 8.9], [0.717, 1.18, 5.461], [4.967, 7.322, 10.885], [3.995, 2.358, 6.53], [5.842, 6.102, 6.568], [2.51, 2.918, 6.138], [4.596, 0.791, 8.912], [4.289, 0.898, 10.485], [0.59, 2.769, 7.884], [10.373, 3.712, 5.587], [1.938, 9.905, 11.31], [10.183, 8.895, 5.238], [7.905, 1.005, 13.529], [7.318, 8.491, 13.828], [6.272, 2.776, 14.633], [9.759, 4.535, 22.94], [8.018, 6.549, 21.217], [9.88, 3.158, 16.393], [4.635, 2.971, 20.727], [1.01, 0.4, 23.233], [6.259, 8.309, 24.33], [2.755, 3.062, 24.332], [6.259, 9.783, 22.94], [6.296, 8.485, 19.27], [9.64, 1.78, 20.541], [6.258, 1.81, 22.747], [1.489, 6.366, 18.741], [4.339, 8.244, 20.847], [4.507, 1.766, 24.705], [1.008, 1.771, 24.705], [4.533, 0.452, 21.081], [6.364, 1.853, 20.525], [9.758, 3.064, 24.332], [2.76, 9.785, 22.946], [9.871, 7.129, 20.639], [6.255, 3.061, 24.332], [0.706, 3.132, 20.868], [1.008, 7.019, 24.706], [9.762, 8.313, 24.334], [2.73, 5.699, 17.196], [2.759, 1.813, 22.747], [3.958, 7.538, 14.018], [4.508, 0.399, 23.232], [4.506, 5.647, 23.225], [7.067, 8.666, 15.788], [6.262, 7.059, 22.743], [4.563, 5.747, 21.082], [8.004, 1.766, 24.703], [1.478, 10.044, 19.288], [8.097, 3.155, 20.584], [2.632, 2.386, 20.735], [8.009, 7.016, 24.699], [1.008, 5.652, 23.229], [6.143, 7.049, 20.622], [1.004, 4.213, 24.759], [6.034, 0.592, 19.044], [1.061, 0.646, 20.991], [8.38, 4.452, 17.06], [4.507, 4.207, 24.753], [0.713, 4.524, 19.377], [0.974, 5.887, 21.133], [9.764, 1.815, 22.748], [2.759, 8.311, 24.332], [1.418, 4.056, 17.492], [6.006, 5.964, 13.524], [6.096, 7.017, 15.825], [8.017, 0.66, 21.142], [8.007, 4.208, 24.754], [3.856, 3.845, 17.621], [9.761, 9.785, 22.945], [6.362, 3.172, 18.799], [3.971, 6.34, 18.656], [6.258, 4.532, 22.94], [2.751, 6.891, 20.379], [3.016, 9.576, 15.415], [4.51, 7.014, 24.699], [2.757, 7.062, 22.745], [9.769, 7.065, 22.746], [8.961, 3.504, 14.402], [8.007, 5.647, 23.228], [1.251, 8.413, 20.447], [2.755, 4.535, 22.943], [8.008, 0.397, 23.232], [4.51, 9.456, 24.757], [8.007, 9.457, 24.758], [1.011, 9.461, 24.762], [4.765, 4.455, 19.321], [4.225, 10.362, 15.821], [10.322, 5.177, 13.701], [0.466, 4.58, 15.29], [0.404, 9.168, 17.763], [8.98, 6.527, 14.21], [9.742, 3.04, 18.663], [2.528, 2.827, 10.976], [9.717, 0.338, 18.936], [1.865, 7.23, 16.108], [2.339, 1.588, 18.856], [2.134, 7.941, 14.473], [2.709, 4.284, 19.948], [9.076, 8.479, 19.359], [6.574, 5.589, 19.253], [7.975, 4.262, 18.841], [8.466, 9.334, 17.099], [7.506, 7.333, 11.113], [4.886, 9.701, 19.608], [1.154, 6.582, 13.565], [9.432, 5.552, 19.424], [3.534, 2.73, 15.233], [5.411, 9.548, 16.357], [7.578, 6.825, 12.952], [3.877, 0.843, 16.927], [2.66, 2.414, 16.973], [7.044, 4.808, 10.425], [3.261, 9.432, 18.692], [9.471, 9.451, 18.246]]}, "structure_after_r2SCAN": {"cell_angstrom": [10.5, 10.5, 30.0], "elements": "Si Si Si O O Si O Si O O O O O Si O Si O Si O O O Si O O Si O O O O O Si Si Si O Si Si O Si O O O O Si O Si O O O O O Si Si O O O Si Si O O O Si O O Si O O O O O O O O O O Hf O Hf Hf Hf O O Hf O O O O O O Hf Hf O Hf Hf O O Hf Hf O O Hf Hf Hf O O O Hf O Hf O Hf Hf O O O O O Hf O O Hf O O O O O O O O O O Hf O O O O O Hf O O Hf O O O Hf P Ta O O O O O O O O Ta O O O Ta O O Ta O O O O Ta O Ta O O P", "tags": "0111111110000101010111011111001000110011111001111100000000010000100101112111222211211221122121221212212121112212111211221111212112112221212222211111111111111111111111111111", "positions_angstrom": [[6.223, 4.49, 6.606], [5.758, 4.364, 9.561], [8.409, 4.032, 11.07], [1.076, 4.665, 9.662], [10.014, 0.355, 12.092], [1.814, 4.259, 11.082], [2.992, 5.362, 11.38], [0.603, 9.643, 12.252], [1.026, 9.21, 13.743], [4.187, 0.811, 5.956], [7.568, 8.087, 6.058], [6.368, 3.982, 8.134], [7.666, 4.291, 5.859], [7.888, 2.16, 14.608], [9.73, 7.758, 7.539], [4.051, 2.312, 11.197], [4.166, 2.169, 8.15], [5.053, 6.255, 14.64], [9.373, 4.705, 7.793], [8.911, 5.232, 12.068], [4.442, 2.402, 12.738], [4.809, 2.153, 14.275], [4.89, 8.663, 6.411], [4.844, 0.498, 14.388], [8.569, 1.151, 12.038], [4.584, 5.483, 9.304], [6.357, 9.431, 10.492], [5.128, 3.207, 10.429], [3.679, 10.112, 8.249], [10.27, 10.38, 7.266], [7.277, 10.339, 9.525], [9.988, 9.17, 8.28], [6.169, 7.696, 6.867], [6.127, 0.39, 8.431], [6.314, 7.874, 10.145], [3.755, 6.396, 10.395], [9.416, 6.224, 5.509], [9.2, 7.764, 6.004], [9.376, 3.433, 9.937], [0.788, 4.141, 12.313], [8.505, 1.587, 15.988], [0.215, 8.294, 11.318], [1.53, 8.601, 10.328], [8.571, 9.499, 8.957], [10.389, 3.931, 8.805], [4.166, 5.276, 15.503], [7.888, 0.873, 10.593], [1.11, 1.605, 16.253], [2.604, 7.453, 9.971], [8.33, 2.763, 12.033], [9.216, 4.729, 6.163], [3.746, 9.859, 6.629], [6.428, 7.874, 8.49], [5.076, 3.48, 6.001], [2.205, 9.547, 6.089], [0.645, 10.102, 5.933], [0.906, 2.618, 6.264], [0.977, 9.071, 8.9], [0.717, 1.18, 5.461], [4.988, 7.309, 10.902], [3.995, 2.358, 6.53], [5.842, 6.102, 6.568], [2.51, 2.918, 6.138], [4.596, 0.791, 8.912], [4.29, 0.874, 10.487], [0.59, 2.769, 7.884], [10.373, 3.712, 5.587], [1.97, 9.858, 11.308], [10.183, 8.895, 5.238], [7.914, 0.901, 13.508], [7.428, 8.381, 13.627], [6.312, 2.665, 14.638], [9.904, 4.198, 22.868], [8.165, 6.276, 21.138], [10.001, 2.927, 16.356], [4.774, 2.642, 20.655], [1.155, 0.063, 23.162], [6.404, 7.972, 24.258], [2.9, 2.725, 24.261], [6.404, 9.446, 22.869], [6.459, 8.185, 19.218], [9.793, 1.442, 20.477], [6.404, 1.473, 22.676], [1.624, 6.053, 18.678], [4.471, 7.931, 20.764], [4.652, 1.429, 24.634], [1.154, 1.434, 24.634], [4.689, 0.118, 21.01], [6.508, 1.527, 20.454], [9.904, 2.727, 24.261], [2.905, 9.448, 22.875], [10.02, 6.821, 20.566], [6.401, 2.724, 24.26], [0.842, 2.816, 20.806], [1.154, 6.682, 24.634], [9.907, 7.976, 24.263], [2.878, 5.436, 17.136], [2.904, 1.476, 22.675], [3.973, 7.251, 13.865], [4.654, 0.062, 23.16], [4.652, 5.31, 23.154], [7.305, 8.459, 15.595], [6.407, 6.722, 22.672], [4.714, 5.424, 21.011], [8.15, 1.429, 24.632], [1.649, 9.724, 19.207], [8.252, 2.821, 20.522], [2.77, 2.074, 20.682], [8.155, 6.679, 24.627], [1.153, 5.315, 23.158], [6.292, 6.738, 20.551], [1.15, 3.876, 24.687], [6.175, 0.28, 18.963], [1.219, 0.33, 20.912], [8.52, 4.217, 17.037], [4.652, 3.87, 24.682], [0.859, 4.209, 19.32], [1.113, 5.574, 21.06], [9.91, 1.478, 22.677], [2.905, 7.974, 24.261], [1.552, 3.774, 17.422], [6.071, 5.794, 13.379], [6.17, 6.923, 15.647], [8.169, 0.326, 21.061], [8.152, 3.871, 24.683], [3.983, 3.575, 17.561], [9.906, 9.448, 22.874], [6.507, 2.855, 18.75], [4.115, 6.042, 18.597], [6.403, 4.196, 22.869], [2.903, 6.571, 20.329], [3.288, 9.306, 15.335], [4.655, 6.677, 24.627], [2.903, 6.725, 22.674], [9.914, 6.728, 22.675], [9.022, 3.358, 14.388], [8.153, 5.31, 23.156], [1.419, 8.103, 20.362], [2.901, 4.198, 22.872], [8.154, 0.06, 23.161], [4.656, 9.119, 24.686], [8.152, 9.12, 24.686], [1.156, 9.124, 24.691], [4.9, 4.136, 19.261], [4.442, 10.209, 15.662], [10.34, 5.058, 13.74], [0.518, 4.453, 15.311], [0.607, 8.884, 17.644], [8.947, 6.38, 14.213], [9.882, 2.732, 18.584], [2.544, 2.82, 10.925], [9.89, 0.002, 18.86], [2.044, 7.006, 16.063], [2.489, 1.287, 18.782], [2.231, 7.777, 14.451], [2.85, 3.97, 19.895], [9.268, 8.12, 19.192], [6.713, 5.278, 19.196], [8.114, 3.952, 18.807], [8.689, 9.065, 16.956], [7.554, 7.246, 10.992], [5.034, 9.388, 19.53], [1.13, 6.478, 13.578], [9.576, 5.215, 19.412], [3.552, 2.568, 15.188], [5.749, 9.525, 16.094], [7.632, 6.675, 12.822], [4.057, 0.631, 16.802], [2.756, 2.146, 16.929], [7.068, 4.709, 10.465], [3.431, 9.153, 18.572], [9.669, 9.136, 18.128]]}, "run_times": ["melt and quench of 2 cells with the learned potential PET-MAD, 64 runs (172 atoms): 3,131 to 8,071 s each on 4 vCPUs (AMD EPYC).", "r²SCAN relaxation, 128 runs (172 atoms): 114 to 1,486 s each on 16 vCPUs (AMD EPYC, Intel Xeon).", "HSE06 single point, 4 runs (172 atoms): 612 to 1,026 s each on 16 vCPUs (AMD EPYC, Intel Xeon)."]}